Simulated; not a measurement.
{"formula": "VNi15Al4", "space_group": "P4/mmm", "property": "relaxed structure and formation energy", "method": {"name": "r²SCAN", "program": "dft", "known_error": "On magnetic metals in our tests, it missed measured formation enthalpies by 0.08 eV per atom and volumes by 2% on average. Its competing phases and elements may have used any of our builds. Put on one zero, their energies agreed within 0.13 meV per atom in nine of ten, but about one magnetic run in fifty ended in another state."}, "notes": ["A learned potential took the relaxation's first steps, and DFT finished it. No distortion of lower symmetry was looked for, except any that an order of spins or orbitals brings, so the crystal may be unstable against one.", "The hull is built from a list of measured and predicted phases of these elements, in the same method. Most of those were relaxed by a learned potential and then loosely by DFT, which in a few left the potential's cell as it was.", "In our tests the cohesive energies of 22 transition metals missed by 0.4 eV per atom on average, and a compound carries its elements' errors in proportion.", "The states at the Fermi level are averaged over about 0.1 eV.", "A label such as Ni1 counts that element's sites, in the structure's order.", "The formation energy is relative to bcc V, ferromagnetic fcc Ni and fcc Al.", "Our list of phases has no other structure of this formula, so none was compared.", "The relaxed crystal is itself among the listed phases, one from the Materials Project.", "r²SCAN can give a metal moments that are too large, or that the real one lacks, and can choose the wrong order."], "caution": "Some of these results are doubtful; see the notes after them.", "structure": {"cell": {"a": 3.526, "c": 17.57}, "sites": [["V", "1a", 0, 0, 0], ["Ni", "1c", 0.5, 0.5, 0], ["Ni", "2e", 0, 0.5, 0.5], ["Ni", "2h", 0.5, 0.5, 0.1988], ["Ni", "2h", 0.5, 0.5, 0.3994], ["Ni", "4i", 0, 0.5, 0.0976], ["Ni", "4i", 0, 0.5, 0.2996], ["Al", "2g", 0, 0, 0.2006], ["Al", "2g", 0, 0, 0.3998]], "relaxed_in": "r²SCAN", "before_relaxation": {"source": "a calculated one from the Materials Project", "space_group": "P4/mmm", "cell": {"a": 3.542, "c": 17.963}, "sites": [["V", "1a", 0, 0, 0], ["Ni", "1c", 0.5, 0.5, 0], ["Ni", "2e", 0, 0.5, 0.5], ["Ni", "2h", 0.5, 0.5, 0.1994], ["Ni", "2h", 0.5, 0.5, 0.3993], ["Ni", "4i", 0, 0.5, 0.0971], ["Ni", "4i", 0, 0.5, 0.2999], ["Al", "2g", 0, 0, 0.2019], ["Al", "2g", 0, 0, 0.3999]]}}, "values": {"formation_energy_eV_per_atom": -0.396, "energy_above_hull_meV_per_atom": 0, "cohesive_energy_eV_per_atom": 4.84, "band_gap_eV": 0.0, "states_at_fermi_level_per_eV_per_atom": 0.49, "unenhanced_sommerfeld_coefficient_mJ_per_K2_per_mol_of_atoms": 1.17, "density_g_per_cm3": 7.9, "volume_Å3_per_atom": 10.92, "magnetic_order": "ferromagnetic", "kind_of_order_is_decided_in_this_method": false, "net_moment_μB_per_formula_unit": 2.67, "dimensions_of_bonding": 3, "is_polar": false, "nearest_neighbours_Å": {"Ni–Ni": 2.46, "V–Ni": 2.46, "Ni–Al": 2.48}, "neighbours": {"V": "12 Ni (8 at 2.46 and 4 at 2.49 Å) [cuboctahedron]", "Ni1": "8 Ni at 2.46 Å and 4 V at 2.49 Å [cuboctahedron]", "Ni2, Ni3, Ni4 and Ni6": "4 Al at 2.48 to 2.49 Å and 8 Ni at 2.49 to 2.50 Å [cuboctahedron]", "Ni5": "2 V at 2.46 Å, 8 Ni (2 at 2.46, 4 at 2.49 and 2 at 2.50 Å) and 2 Al at 2.53 Å [cuboctahedron]", "Al1 and Al2": "12 Ni at 2.48 to 2.53 Å [cuboctahedron]"}, "shortest_distances_of_other_pairs_Å": {"Al–Al": 3.5, "V–Al": 3.52, "V–V": 3.53}, "lowest_mixture_of_other_formulas": [{"formula": "VNi9Al2", "space_group": "P4/mmm", "share_of_atoms": 0.6, "formation_energy_eV_per_atom": -0.377, "structure_is_from": "the Materials Project"}, {"formula": "Ni3Al", "space_group": "Pm-3m", "share_of_atoms": 0.4, "formation_energy_eV_per_atom": -0.424, "structure_is_from": "the Materials Project"}], "energy_above_that_mixture_meV_per_atom": 0}, "notes_on_the_results": {"notes": ["The magnetic order is undecided, since the lowest states are too close to rank with confidence."]}, "run_times": {"relaxation_and_ground_state": ["The learned potential PET-OMat, first guess at the structure, which DFT may not use (20 atoms): 10 s on 4 vCPUs (AMD EPYC).", "r²SCAN single point, 3 runs (20 atoms): from 12 s (256 k-points, light settings) to 5.1 min (1,014 k-points, spin-polarised) on 4 vCPUs, summing to 5.5 min.", "r²SCAN single point, 5 runs (spin-polarised): from 12 s (20 atoms, 256 k-points, light settings) to 43 s (20 atoms, 968 k-points) on 16 vCPUs, summing to 2.4 min.", "r²SCAN single point (40 atoms, 484 k-points, spin-polarised): 7 s on one H100 GPU.", "r²SCAN relaxation (20 atoms, 256 k-points, spin-polarised, 5 steps): 27 s on 16 vCPUs (AMD EPYC).", "r²SCAN single point, 20 runs (spin-polarised, light settings): from 23 s (20 atoms, 256 k-points) to 15 min (40 atoms, 128 k-points) on 16 vCPUs, summing to 1.9 h.", "r²SCAN single point, 7 runs (spin-polarised, light settings): from 3.3 min (20 atoms, 256 k-points) to 10 min (40 atoms, 128 k-points) on 32 vCPUs, summing to 49 min.", "r²SCAN single point (20 atoms, 256 k-points, spin-polarised, light settings): 2.2 min on 4 vCPUs (Intel Xeon Platinum 8375C).", "r²SCAN single point, 5 runs (40 atoms, 128 k-points, spin-polarised, light settings): 29 s to 4.7 min each on one H100 GPU, summing to 8.4 min.", "r²SCAN single point with band energies (20 atoms, 968 k-points, bands at 130 k-points, spin-polarised): 2.2 min on 4 vCPUs (AMD EPYC 9R45).", "Together these used 58 vCPU-hours and 8.5 min of an H100."]}}